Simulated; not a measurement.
{"formula": "NpCl3F", "space_group": "C2/m", "property": "effective masses", "method": {"name": "r²SCAN+rVV10 without spin–orbit coupling or phonons, as the bare bands' conductivity masses, averaged over each edge's carriers at 300 K", "program": "The DFT code and BoltzTraP2 26.3.1"}, "notes": ["The layers lie in the ab plane.", "A carrier's mass is the harmonic mean over directions.", "The distance to the next band is the least at one k-point, among the states within 0.1 eV of the edge.", "A density-of-states mass is that of one band with both spins which would hold as many carriers.", "The moments are held in their order, which a real crystal may have lost at 300 K. Another order, even of nearly the same energy, can halve or double a heavy mass.", "In reality an actinide's 5f bands are much changed by spin–orbit coupling and by correlation, which are left out, so the figures for any edge that is made of them are only a rough guide.", "Coordinates of k are in the reciprocal axes of the conventional cell.", "The remaining notes are on the crystal's structure and ground state.", "A partly filled 5f shell has several states in r²SCAN, and a calculation can end in one that is up to 0.1 eV per atom above the lowest, with another gap and another ranking of the magnetic orders.", "The ground state's moments on neptunium are the spins alone, without the orbital moments that spin–orbit coupling brings. The real moments on neptunium, and their order, may be quite different, or they may vanish.", "r²SCAN puts the filled 5f levels of neptunium too high and the empty ones too low, so the real gap may be much wider than r²SCAN's, as it was by 1.5 to 2 eV in our tests of three dioxides.", "r²SCAN+rVV10 can choose the wrong magnetic order, or give one to a crystal that really has none."], "caution": "Some of these results are doubtful; see the notes after them.", "structure": {"cell": {"a": 10.482, "b": 8.396, "c": 5.484, "beta": 104.71}, "sites": [["Np", "4i", 0.2076, 0, 0.4229], ["Cl", "4i", 0.0836, 0, 0.7942], ["Cl", "8j", 0.1294, 0.3, 0.259], ["F", "4i", 0.3457, 0, 0.2286]], "relaxed_in": "r²SCAN+rVV10", "starting_structure": "a calculated one, made by putting other elements into a structure from the Materials Project or the Crystallography Open Database and relaxing it with the learned potential PET-OMat"}, "values": {"electron_mass_mₑ": 5.9, "electron_masses_by_direction_mₑ": {"along b": 3.3, "at 18° from a": 7.2, "at 18° from the normal to the ab plane": 16}, "electron_mass_within_layers_mₑ": 4.6, "electron_density_of_states_mass_mₑ": 3.8, "effective_density_of_conduction_states_at_300_K_per_cm3": 1.9e+20, "conduction_bottom_at": "zone-boundary point k = (1, 0, 0)", "distance_to_the_next_conduction_band_of_its_spin_eV": 0.18, "distance_to_the_conduction_bottom_of_the_other_spin_eV": 0.86, "hole_mass_mₑ": 6.6, "hole_masses_by_direction_mₑ": {"along b": 2.8, "at 4° from a": 14, "at 4° from the normal to the ab plane": 36}, "hole_mass_within_layers_mₑ": 4.7, "hole_density_of_states_mass_mₑ": 5.5, "effective_density_of_valence_states_at_300_K_per_cm3": 3.3e+20, "valence_top_at": "zone-boundary point k = (1, 0, −0.5)", "distance_to_the_next_valence_band_of_its_spin_eV": 0.06, "distance_to_the_valence_top_of_the_other_spin_eV": 0.97}, "ground_state": {"method": "r²SCAN+rVV10", "program": "dft", "energy_above_hull_meV_per_atom": 36, "magnetic_order": "ferromagnetic"}, "notes_on_the_results": {"notes": ["The gap of these bands, 1.17 eV, is well under HSE06's, 3.05, so their edges may be other states than the real ones, or have other shapes.", "The remaining notes are on the crystal's structure and ground state.", "The crystal's relaxation moved far from the starting structure."], "on_the_method": {"known_error": "We have no test on magnets or on bands as narrow as its electrons' and holes', whose masses depend strongly on the functional, and whose real carriers often hop as small polarons."}}, "run_times": {"this_property": ["r²SCAN+rVV10 single point with band energies, 5 runs (10 atoms, 192 k-points, spin-polarised): from 39 s (bands at 76 k-points) to 77 s (bands at 320 k-points) on 16 vCPUs, summing to 4.5 min.", "BoltzTraP2, band interpolation and Boltzmann transport (10 atoms, 10 bands, 342 irreducible k-points): 10 s on 4 vCPUs (AMD EPYC).", "Together these used 73 vCPU-minutes."]}}